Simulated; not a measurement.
{"step": "CH3C(CH2)N* → CH3C(CH)N* + H*", "face": "hexagonal MoSi₂(10-11)", "about": "Part of a network of reactions for the thermal atomic layer deposition of MoSi2 on itself. The slab was cut from the crystal at rev-vdW-DF2's lattice (a = 4.612, c = 6.600 Å), and is 6.8 Å thick, with its lowest 45% of atoms held and Si outermost. In rev-vdW-DF2 it had the lowest surface energy, by only 0.7%, of 24 endings of 6 low-index faces that aren't polar, each in its smallest cell, at chemical potentials midway between those of the film's equilibria with its two neighbouring solids. In rev-vdW-DF2's tests of this slab with Cl, CO and an adatom, a finer k-mesh than the energies' moved an energy of adsorption by up to 0.02 eV (1.5%), a wider cell (where the site was the same) by 0.02 eV (1.3%), and more held layers by 0.03 eV (2.0%), where the percentages are of those energies' mean size. The solid MoSi2 of a cycle's reactions is the usual form, against which this one's static energy is +0.028 eV an atom in rev-vdW-DF2. The film is taken to be this form of the crystal, though it may grow in another, or be amorphous.", "method": "Plane-wave PAW DFT in our DFT code. rev-vdW-DF2 made the structures and vibrations, from starts that learned potentials proposed, and r²SCAN+rVV10, optB88-vdW and RPBE are single points on those structures. optB88-vdW is close kin to rev-vdW-DF2, so their agreement shows little, and RPBE has no dispersion, so it binds large fragments too weakly. A star marks what is adsorbed. Each fragment is alone in its cell on a clean face, where a film that grows is crowded and rough. Energies are electronic, with no zero-point energy unless they say so. The slab is Mo18Si42, with its lowest 27 atoms held, in a cell of 1.07 nm² by 25 Å, with a dipole correction. Its k-mesh is 2×2 shifted for structures and 3×3 for energies, which are extrapolated from a Gaussian smearing of 0.2 eV. Each energy had a search for lower electronic states. rev-vdW-DF2's also tested for a magnet, and the other methods have spin only where it found one. Wavenumbers are with the slab held still, so by the reduced mass the stretch of a bond to one of its atoms is too low, by up to about half where that atom is much the lighter. Reactants and products are each at their lowest found, and apart, from runs that aren't among those timed here. Atoms count as bonded within 1.22 times the sum of their covalent radii plus 0.1 Å, and hollows of different stacking aren't told apart.", "search": "The learned potential PET-MAD began 18 scans and 40 guesses with the bonds half made, and refined the lowest, which it also tried at 24 other places. Another learned potential climbed from 32 copies of the lowest tops. DFT tried 4 of the lowest paths, and a lower one may exist. Moves between sites and conformers are taken to be faster than the step. One calculator jumped between all these structures, which is the likely cause of any warning on its trajectory's energy.", "known_errors": ["Against 15 barriers of small molecules on Ru, Rh, Ir and NiAl, derived from measurements (three are those of functionals that match molecular beams, one of them RPBE), the mean absolute error was 0.41 eV (46% of the mean size) in rev-vdW-DF2, 0.50 (55%) in r²SCAN+rVV10, 0.35 (39%) in optB88-vdW and 0.16 (18%) in RPBE. On average rev-vdW-DF2 put the 7 from the gas 0.56 eV (77%) too low, the 5 splittings on the surface 0.29 eV (31%) too low and the 3 recombinations 0.28 eV (22%) too high. In rev-vdW-DF2, 29 differences between them of over 0.2 eV (0.87 on average) were 58% off, and 86% had the right sign. So rev-vdW-DF2 missed our pass mark (0.2 eV and 25%, with differences under 50% off and 85% right in sign). RPBE met it. Trends between faces are barely tested. No measured case had a halogen, a precursor or a large ligand, or was on Mo or a silicide.", "A random 162 steps were searched again on PET-MAD alone, about three times as hard and from another seed. In rev-vdW-DF2 its top was over 0.1 eV lower (about 14% of a typical barrier) in 24, and that much higher in 11. Only 10 of the lower ones were converged saddles that lead to the products, and those were at most 0.5 eV lower.", "As a test of the program alone, VASP made r²SCAN+rVV10 single points on the same structures for 1099 steps of smaller fragments without spin. Its barriers differed from our DFT code's by a mean 0.004 eV (0.6% of their mean size), and by at most 0.03."], "outcome": "The top is a saddle that was converged on DFT's forces, with a negative curvature along its mode. DFT relaxations from its two sides gave the structures before and after it. Those could stop at 0.05 eV/Å, so either may be a shelf and no true minimum.", "top_above_the_reactants_eV": {"rev-vdW-DF2": 0.91, "r²SCAN+rVV10": 0.86, "optB88-vdW": 1.0, "RPBE": 1.15, "range": "0.29 eV, 30% of their mean size (0.14 eV without RPBE)"}, "reaction_energy_eV": {"rev-vdW-DF2": -0.26, "r²SCAN+rVV10": -0.39, "optB88-vdW": -0.22, "RPBE": 0.01, "range": "0.40 eV, 182% of their mean size (0.17 eV without RPBE)", "signs": "too near zero to tell"}, "rates": {"about": "By transition-state theory, at kT/h over the highest in free energy of the top and the two sides, with no tunnelling, diffusion or count of equivalent paths. Where two fragments meet, a constant is per site, and is to be multiplied by both coverages. The adsorbate's atoms vibrate harmonically on a rigid slab, with imaginary modes and those under 50 cm⁻¹ raised to that, which understates the entropy of what is loosely bound.", "°C": [200, 300, 400], "forward": {"rev-vdW-DF2_zero_point_change_to_the_top_eV": -0.16, "rev-vdW-DF2_prefactor_over_the_top_at_300_°C_per_s": "3.9e+12", "log10_rate_constant_per_s": {"rev-vdW-DF2": [4.6, 6.0, 7.0], "r²SCAN+rVV10": [5.1, 6.5, 7.4], "optB88-vdW": [3.6, 5.2, 6.3], "RPBE": [1.9, 3.8, 5.2], "range": [3.2, 2.7, 2.2], "range_without_RPBE": [1.5, 1.3, 1.1]}}, "backward": {"rev-vdW-DF2_zero_point_change_to_the_top_eV": -0.05, "rev-vdW-DF2_prefactor_over_the_top_at_300_°C_per_s": "8.0e+12", "log10_rate_constant_per_s": {"rev-vdW-DF2": [1.0, 3.1, 4.6], "r²SCAN+rVV10": [0.1, 2.4, 4.0], "optB88-vdW": [0.4, 2.6, 4.2], "RPBE": [1.2, 3.3, 4.7], "range": [1.1, 0.9, 0.7], "range_without_RPBE": [0.9, 0.7, 0.6]}}}, "in_rev-vdW-DF2": {"apart": {"CH3C(CH2)N*": "C to 1 Si; N to 1 Mo and 1 Si", "CH3C(CH)N*": "C to 1 Mo and 1 Si; N to 1 Mo and 1 Si", "H*": "H to 1 Mo and 1 Si"}, "along_the_path": {"before": {"eV_against_the_top_on_the_structures_mesh": -0.89, "parting_C1–H3_Å": 1.1, "bonded": "C to 1 Si; N to 1 Mo and 1 Si"}, "top": {"eV_against_the_top_on_the_structures_mesh": 0.0, "parting_C1–H3_Å": 1.55, "bonded": "C to 1 Mo and 1 Si; H to 1 Mo and 1 Si; N to 1 Mo and 1 Si"}, "after": {"eV_against_the_top_on_the_structures_mesh": -0.32, "parting_C1–H3_Å": 2.46, "bonded": "C to 1 Mo and 1 Si; H to 1 Mo and 1 Si; N to 1 Mo and 1 Si"}}, "at_the_top": {"bonds_to_the_slab_Å": {"C1–Si(s)": [1.89], "C1–Mo(s)": [2.47], "H3–Mo(s)": [1.84], "H3–Si(s)": [1.87], "N9–Si(s)": [1.76], "N9–Mo(s)": [2.23]}, "own_bonds_Å": {"C1–H2": 1.1, "C1–C4": 1.47, "C4–C5": 1.51, "C5–H6": 1.11, "C5–H7": 1.1, "C5–H8": 1.1, "C4–N9": 1.33}, "bader_charge_e": -1.93, "bader_charges_e": {"C1": -0.84, "H2": 0.05, "H3": -0.19, "C4": 0.54, "C5": 0.01, "H6": 0.03, "H7": 0.02, "H8": 0.04, "N9": -1.58}, "work_function_eV": {"clean": 5.07, "with_it": 4.45}, "d_band_centre_of_the_bonded_atoms_when_clean_eV": -0.19, "largest_move_of_a_slab_atom_Å": 0.48, "wavenumbers_cm-1": "793i 131 183 223 256 274 354 383 516 616 639 698 879 947 992 1018 1100 1225 1337 1369 1409 1427 1459 2911 2951 2962 3044", "structure_Å": "C1 0.00 0.00 0.64; H2 0.46 -0.62 1.42; H3 1.50 0.11 0.25; C4 -0.26 1.38 1.07; C5 0.57 1.88 2.22; H6 0.17 1.40 3.14; H7 1.63 1.58 2.15; H8 0.48 2.96 2.34; N9 -1.25 2.16 0.63; Mo(s) 1.12 0.24 -1.55; Si(s) -1.15 -0.96 -0.51; Si(s) 3.36 0.08 0.10; Mo(s) -0.29 3.14 -1.13; Si(s) -2.82 1.65 0.03"}}, "run_times": ["a search for a fragment's poses with the learned potential PET-MAD (69 atoms): 561 s on 16 vCPUs (Intel Xeon).", "a search for a step's saddles with the learned potential PET-MAD (69 atoms): 502 s on 16 vCPUs (AMD EPYC).", "rev-vdW-DF2 search for a saddle and its ends in our DFT code, with the learned potential PET-MAD choosing the steps, 2 runs (69 atoms): 409 to 534 s each on 16 vCPUs (AMD EPYC).", "rev-vdW-DF2 relaxation of a slab in our DFT code (60 atoms): 35 s on 16 vCPUs (Intel Xeon).", "rev-vdW-DF2 single point on a slab in our DFT code, with a search for lower electronic states, 3 runs (60 to 69 atoms): 21 to 211 s each on 16 vCPUs (AMD EPYC, Intel Xeon).", "r²SCAN+rVV10 single point on a slab in our DFT code, with a search for lower electronic states, 2 runs (60 to 69 atoms): 94 to 206 s each on 16 vCPUs (Intel Xeon).", "optB88-vdW single point on a slab in our DFT code, with a search for lower electronic states, 2 runs (60 to 69 atoms): 36 to 38 s each on 16 vCPUs (AMD EPYC, Intel Xeon).", "RPBE single point on a slab in our DFT code, with a search for lower electronic states, 2 runs (60 to 69 atoms): 21 to 33 s each on 16 vCPUs (AMD EPYC, Intel Xeon).", "searches for saddles and their ends with a learned potential, and not DFT (69 atoms): 26 s on one shared H100.", "rev-vdW-DF2 force constants of an adsorbate by finite differences in our DFT code, 2 runs (69 atoms): 242 to 1,289 s each on 16 vCPUs (AMD EPYC, Intel Xeon)."]}